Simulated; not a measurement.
{"formula": "ZnAlON", "space_group": "Pmc2_1", "property": "spin–orbit splittings at the band edges", "method": {"name": "r²SCAN with spin–orbit coupling", "program": "dft", "known_error": "In our tests on 11 semiconductors with no atom heavier than tellurium, r²SCAN's split-off energies were typically 5% under the measured ones (in Carrier and Wei, arXiv:cond-mat/0403409), while its gaps are usually too narrow, and its spin splittings have had only one test against measurement (Sakano et al., arXiv:1205.3005)."}, "notes": ["The bands, and so the gap, were made self-consistent with spin–orbit coupling, with no atom moved.", "Coordinates of k are in the reciprocal axes of the conventional cell.", "The remaining notes are on the crystal's structure and ground state.", "The gap of an oxide of Zn, Cd, In or tetravalent Sn in r²SCAN is often half the real one."], "values": {"r²SCAN_gap_without_the_coupling_eV": 2.48, "r²SCAN_gap_with_the_coupling_eV": 2.48, "valence_top_at": "zone-boundary point k = (0.5, 0.5, 0)", "conduction_bottom_at": "Γ", "valence_spin_splitting_meV": 0, "valence_spin_splitting_coefficient_α_eV_Å": "under 0.05", "conduction_spin_splitting_meV": 0, "conduction_spin_splitting_coefficient_α_eV_Å": "under 0.05"}, "structure": {"cell": {"a": 3.146, "b": 5.514, "c": 5.085}, "sites": [["Zn", "2a", 0, 0.1505, 0], ["Al", "2b", 0.5, 0.3352, 0.4871], ["O", "2b", 0.5, 0.3609, 0.8455], ["N", "2a", 0, 0.1899, 0.3849]], "relaxed_in": "r²SCAN", "starting_structure": "a calculated one from the Open Quantum Materials Database"}, "ground_state": {"method": "r²SCAN", "program": "dft", "energy_above_hull_meV_per_atom": 0, "magnetic_order": "none"}, "notes_on_the_results": {"notes": ["Without the coupling, neither edge is a threefold level that lies clear of the other bands, so no split-off energy is given.", "Spins at the valence edge: the band's two branches lie within 1 meV of each other. Near the zone-boundary point k = (0.5, 0.5, 0) they have no splitting that is linear in k, or one with a coefficient under 0.05 eV Å.", "Spins at the conduction edge: the band's two branches lie within 1 meV of each other. Near Γ they have no splitting that is linear in k, or one with a coefficient under 0.05 eV Å."]}, "run_times": {"this_property": ["r²SCAN+SOC single point with band energies (8 atoms, 108 k-points, with a search for the band edges): 29 s on 16 vCPUs (AMD EPYC)."]}}